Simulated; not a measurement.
{"formula": "LaMg2Pd", "space_group": "Cmcm", "property": "thermal expansion", "method": {"name": "the quasi-harmonic approximation to first order (Grüneisen's relation), by finite displacements in r²SCAN", "program": "The DFT code for the forces and stresses, with our own scripts for the phonons and their sums", "known_error": "In our test of r²SCAN on 24 metals, mostly elements, the mean coefficient near 300 K was typically 10% from the measured one, and nine in ten were within 27%, while along an axis r²SCAN and PBEsol differed by up to 7 × 10⁻⁶/K in seven metals, and by 17 in a layered one."}, "notes": ["The phonons are frozen waves at 4 special wavevectors, in supercells of up to 16 atoms, with the crystal pulled and pushed by up to 0.8%.", "The modes and the stiffness are kept as at 0 K, so above 300 K a real crystal's coefficient usually rises further than these do.", "The full quasi-harmonic approximation, which lets the crystal soften as it swells, is no surer than the first order. Here the full approximation takes each frequency as a straight line in the strain. In our test on seven cubic crystals, a fifth to a third of its rise over the first-order value came from that simplification.", "In our test, a finer set of wavevectors typically moved the Grüneisen parameter of a group of modes by under 0.1, but by up to 0.4, and its mean frequency by up to 6%.", "The listed modes are at the volume of 0 K, and their Grüneisen parameters are for pressure from all sides. A single mode's is less sure than a group's, above all at a low frequency.", "In a metal the axes are much less sure than their mean.", "Left out are defects, melting and other changes of phase, and any anharmonicity beyond the modes' shift with strain.", "A mean coefficient is over the directions, and at one temperature unless a range is named. The bulk moduli are Reuss's bound. Those at 0 and 300 K are the static lattice's at those temperatures' volumes, so they have only the softening that comes from swelling. The modes are grouped by frequency, and their Grüneisen parameters are weighted by heat capacity. Those, the thermal pressures and any compliances are at the volume of 0 K with zero-point motion, and the mean coefficient is the thermal pressure over three times the modulus there.", "Wavevectors q are in the reciprocal axes of the conventional cell. After ≡ comes the shortest equivalent one."], "caution": "Some of these results are doubtful; see the notes after them.", "values": {"mean_linear_expansion_at_300_K_1e-6_per_K": 14.6, "expansion_by_axis_at_300_K_1e-6_per_K": {"a": 9.1, "b": 14.3, "c": 20}, "thermal_pressure_by_axis_at_300_K_MPa_per_K": {"a": 2.3, "b": 2.5, "c": 2.4}, "compliances_at_0_K_per_TPa": {"S11": 28.0, "S22": 13.5, "S33": 24.9, "S12": -7.04, "S13": -16.1, "S23": -1.03}, "mean_linear_expansion_by_temperature_1e-6_per_K": {"100 K": 10.6, "200 K": 13.8, "300 K": 14.6, "400 K": 15.0, "500 K": 15.2, "700 K": 15.4, "1000 K": null, "1300 K": null}, "mean_linear_expansion_from_300_to_1000_K_1e-6_per_K": null, "fully_quasi_harmonic_expansion_at_300_K_1e-6_per_K": 15.6, "electrons_part_of_expansion_1e-6_per_K": 0.1, "mean_gruneisen_parameter_at_300_K": 1.44, "mean_frequency_by_half_of_the_modes_cm-1": {"lower": 80, "upper": 212}, "gruneisen_parameter_by_half_of_the_modes": {"lower": 1.4, "upper": 1.5}, "part_of_mean_expansion_by_half_of_the_modes_1e-6_per_K": {"lower": 7.5, "upper": 7.1}, "thermal_pressure_at_300_K_MPa_per_K": 2.4, "zero_point_swelling_percent_of_volume": 0.48, "volume_at_300_K_Å3_per_atom": 24.13, "density_at_300_K_g_per_cm3": 5.06, "static_bulk_modulus_GPa": 56, "bulk_modulus_at_0_K_GPa": 55, "bulk_modulus_at_300_K_GPa": 53, "heat_capacity_at_constant_pressure_at_300_K_J_per_K_mol_atoms": 24.6, "specific_heat_at_300_K_J_per_g_K": 0.335, "electrons_part_of_heat_capacity_J_per_K_mol_atoms": 0.4, "calculated_wavevectors": [{"at": "q = (1, 0, 0) ≡ (0, 1, 0)", "percent_of_zone": 25.0, "modes_as_cm-1_and_gruneisen_parameter": [[51, 1.3], [62, 0.8], [64, 1.0], [67, 1.0], [69, 1.6], [72, 2.0], [80, 1.6], [86, 1.7], [91, 1.6], [96, 2.1], [105, 1.7], [109, 1.6], [176, 1.62], [176, 1.62], [195, 1.46], [197, 1.72], [200, 1.43], [206, 1.94], [216, 1.09], [232, 1.0], [236, 1.44], [237, 1.34], [237, 1.18], [247, 1.62]]}, {"at": "q = (1, 0, 1/2) ≡ (0, 1, 1/2)", "percent_of_zone": 25.0, "modes_as_cm-1_and_gruneisen_parameter": [[63, 1.2], [63, 1.2], [66, 1.8], [66, 1.8], [79, 1.3], [79, 1.3], [80, 1.3], [80, 1.3], [89, 1.6], [89, 1.6], [103, 1.8], [103, 1.8], [178, 1.66], [178, 1.66], [196, 1.61], [196, 1.61], [200, 1.55], [200, 1.55], [226, 1.0], [226, 1.0], [237, 1.25], [237, 1.25], [242, 1.65], [242, 1.65]]}, {"at": "q = (1/2, 1/2, 0)", "percent_of_zone": 25.0, "modes_as_cm-1_and_gruneisen_parameter": [[58, 0.5], [62, 0.8], [67, 0.4], [71, 1.5], [72, 1.1], [80, 2.3], [85, 2.4], [88, 1.3], [90, 1.5], [95, 1.5], [97, 1.7], [100, 1.4], [168, 1.5], [176, 1.59], [176, 1.5], [181, 1.69], [202, 1.5], [210, 1.66], [220, 1.48], [229, 1.78], [231, 1.21], [235, 1.24], [244, 1.34], [250, 1.28]]}, {"at": "q = (1/2, 1/2, 1/2)", "percent_of_zone": 25.0, "modes_as_cm-1_and_gruneisen_parameter": [[64, 0.6], [64, 0.6], [67, 1.4], [67, 1.4], [79, 1.6], [79, 1.6], [85, 1.4], [85, 1.4], [86, 2.0], [86, 2.0], [102, 1.4], [102, 1.4], [172, 1.46], [172, 1.46], [178, 1.65], [178, 1.65], [209, 1.54], [209, 1.54], [223, 1.56], [223, 1.56], [237, 1.43], [237, 1.43], [244, 1.23], [244, 1.23]]}]}, "structure": {"cell": {"a": 4.356, "b": 10.486, "c": 8.333}, "sites": [["La", "4c", 0, 0.0593, 0.25], ["Mg", "8f", 0, 0.3454, 0.0547], ["Pd", "4c", 0, 0.7777, 0.25]], "relaxed_in": "r²SCAN", "starting_structure": "a calculated one from the Materials Project"}, "ground_state": {"method": "r²SCAN", "program": "dft", "energy_above_hull_meV_per_atom": 0, "magnetic_order": "none"}, "notes_on_the_results": {"notes": ["The wavevectors were chosen by the learned potentials PET-MAD and PET-OMat, which give 13.4 and 21.7 × 10⁻⁶/K for the mean coefficient at 300 K, on structures that the potentials relaxed and DFT didn't. To judge by them, this set may miss the mean coefficient by 1.0 × 10⁻⁶/K, and an axis by 7.5.", "By 1000 K its length along an axis has changed by over 1.7%, beyond which this first-order theory isn't trusted. At face value, and if the crystal stays solid, its mean coefficients in 10⁻⁶/K are 15.5 at 1000 K, 15.7 at 1300 K and an average of 15.3 from 300 to 1000 K, none of which is counted as a result.", "No mode at these wavevectors has a negative Grüneisen parameter.", "In DFT the crystal has no imaginary mode at the wavevectors that were calculated for these numbers, near the volume that zero-point motion gives it. The electrons are smeared by 0.25 eV, which can hide an instability that comes from states near the Fermi level. The crystal is stable throughout the zone in the learned potentials PET-MAD and PET-OMat, on structures that the potentials relaxed and DFT didn't.", "A separate calculation of its harmonic spectrum, by frozen waves, found no imaginary mode at its own wavevectors."]}, "run_times": {"this_property": ["The learned potential PET-MAD, relaxation, and quasi-harmonic phonons in supercells (8-atom unit cell): 85 s on 4 vCPUs (AMD EPYC).", "The learned potential PET-OMat, relaxation, and quasi-harmonic phonons in supercells (8-atom unit cell): 2.4 min on 4 vCPUs (AMD EPYC).", "r²SCAN single point, 24 runs (8 atoms, 480 k-points): 19 to 66 s each on 4 vCPUs, summing to 15 min.", "r²SCAN single point, 126 runs (16 atoms): from 11 s to 67 s (both of those: 72 k-points) on 16 vCPUs, summing to 50 min.", "Together these used 15 vCPU-hours."]}}